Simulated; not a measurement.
{"formula": "NaHgCl3", "space_group": "Pnma", "property": "band gap under pressure", "method": {"name": "r²SCAN+rVV10, from cells of slightly less and more volume with the shape and atoms relaxed, at 0 K", "program": "dft", "known_error": "In our tests of r²SCAN on nine mostly stiff crystals without moments, the gap's dE/d ln V was on average 1.0 eV from the measured one and its dE/dP 7 meV per GPa, though a soft crystal's error per GPa can be many times that."}, "notes": ["The slopes leave out spin–orbit coupling, which can change them.", "The remaining notes are on the crystal's structure and ground state.", "The gap of a halide in r²SCAN+rVV10 is typically 25 to 35% too narrow, by our tests."], "caution": "Some of these results are doubtful; see the notes after them.", "structure": {"cell": {"a": 8.219, "b": 4.063, "c": 15.493}, "sites": [["Na", "4c", 0.1287, 0.25, 0.0985], ["Hg", "4c", 0.1542, 0.25, 0.406], ["Cl", "4c", 0.1111, 0.25, 0.9151], ["Cl", "4c", 0.1478, 0.25, 0.5628], ["Cl", "4c", 0.5418, 0.25, 0.2327]], "relaxed_in": "r²SCAN+rVV10", "starting_structure": "a calculated one from the Materials Project"}, "values": {"gap_slope_with_pressure_meV_per_GPa": -140, "gap_slope_with_log_volume_eV": 2.45, "least_direct_gap_slope_with_log_volume_eV": 1.51, "hydrostatic_bulk_modulus_GPa": 17.5}, "ground_state": {"method": "r²SCAN+rVV10", "program": "dft", "energy_above_hull_meV_per_atom": 46, "band_gap_eV": 3.05, "band_gap_with_spin_orbit_eV": 3.02, "magnetic_order": "none"}, "notes_on_the_results": {"notes": ["With 2% less and more volume (steps of 0.02 in ln V), and the shape and atoms relaxed, the pressure changes by +0.37 and −0.33 GPa, which is a bulk modulus of 17.5 GPa. Each 1% of volume changes a by 0.60%, b by 0.19% and c by 0.21%.", "The r²SCAN+rVV10 gap changes by −53 meV when squeezed and by +45 meV when stretched, so dE/d ln V is 2.45 eV and dE/dP is −140.0 meV per GPa.", "The least direct gap changes by −32 meV when squeezed and by +28 meV when stretched, so its dE/d ln V is 1.51 eV and its dE/dP is −86.1 meV per GPa.", "Its elastic constants didn't settle whether the structure is mechanically stable, and these results are for it with its symmetry kept.", "The remaining notes are on the crystal's structure and ground state.", "The crystal's relaxation moved far from the starting structure."]}, "run_times": {"this_property": ["r²SCAN+rVV10 relaxation in a fixed cell, 8 runs (20 atoms, 80 k-points): from 19 s (4 steps) to 32 s (6 steps) on 16 vCPUs (AMD EPYC), summing to 3.5 min.", "r²SCAN+rVV10 single point with band energies, 3 runs (20 atoms, 16 k-points, bands at 45 k-points): 11 to 12 s each on 16 vCPUs (AMD EPYC), summing to 35 s.", "Together these used 65 vCPU-minutes."]}}